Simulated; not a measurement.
{"formula": "HgGeS", "space_group": "Pmmn", "property": "plasma frequency and Fermi velocity", "method": {"name": "r²SCAN+rVV10", "program": "The DFT code and BoltzTraP2 26.3.1", "known_error": "In our tests on 28 metals, its plasma frequencies missed the measured ones by 13% in the median and were mostly too high, most of all in the magnets Fe and FeSn, at 1.7 and 2.6 times the measured."}, "notes": ["BoltzTraP2 interpolated the bands from 2768 irreducible k-points. The sums over the Fermi surface are at 300 K, without spin–orbit coupling. The plasma frequency is Drude's, unscreened. All electrons are taken to have one mean free path λ, which isn't calculated. Correlations that make electrons heavier are left out."], "caution": "Some of these results are doubtful; see the notes after them.", "structure": {"origin_choice": 2, "cell": {"a": 3.516, "b": 5.369, "c": 7.551}, "sites": [["Hg", "2a", 0.25, 0.25, 0.0412], ["Ge", "2b", 0.25, 0.75, 0.6125], ["S", "2a", 0.25, 0.25, 0.6069]], "relaxed_in": "r²SCAN+rVV10", "starting_structure": "a calculated one from the Alexandria database"}, "values": {"plasma_frequency_eV": 1.14, "rms_fermi_velocity_1e5_m_per_s": 4.75, "resistivity_times_mean_free_path_1e-16_ohm_m2": 187, "lowest_plasma_frequency_eV": 0.98, "highest_plasma_frequency_eV": 1.33, "resistivity_times_mean_free_path_along_best_axis_1e-16_ohm_m2": 146, "resistivity_times_mean_free_path_along_worst_axis_1e-16_ohm_m2": 230}, "ground_state": {"method": "r²SCAN+rVV10", "program": "dft", "energy_above_hull_meV_per_atom": 83, "magnetic_order": "none"}, "notes_on_the_results": {"notes": ["The plasma frequency is 1.33 eV along a, 1.07 along b and 0.98 along c, with a root mean square of 1.14. On their own k-mesh, these sums have 0.052 states per eV and atom at the Fermi level.", "The resistivity times λ is 146 × 10⁻¹⁶ Ω m² along a, 205 along b and 230 along c, with a harmonic mean of 187.", "In this method it has few carriers, whose number rests on a slight overlap of the bands, so these figures are only rough.", "The remaining notes are on the crystal's structure and ground state.", "The crystal's relaxation began in space group P2_1/m with 6 atoms in the primitive cell, and ended within 0.03 Å of the higher symmetry of space group Pmmn."]}, "run_times": {"this_property": ["r²SCAN+rVV10 single point with band energies, 8 runs (6 atoms, 320 k-points): from 6 s (bands at 152 k-points) to 18 s (bands at 1,384 k-points) on 16 vCPUs (AMD EPYC), summing to 92 s.", "BoltzTraP2, band interpolation and Boltzmann transport, 4 runs (6 atoms, 3 bands): from 5 s (152 irreducible k-points) to 41 s (2,768 irreducible k-points) on 4 vCPUs (AMD EPYC), summing to 59 s.", "Together these used 28 vCPU-minutes."]}}